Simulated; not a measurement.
{"material": "amorphous Hf₀.₉Ti₀.₁O₂ on Ga₂AsSb", "family": "amorphous insulators on silicon, germanium and other cubic channels", "design": {"channel": "Ga2AsSb", "host": "Hf", "guest": "Ti", "share": 0.1, "nitrogen": 0}, "what": "one periodic stack of amorphous Hf₀.₉Ti₀.₁O₂ and Ga₂AsSb(001), with two interfaces", "formula": "Ga48Hf42Ti5As20O106Sb20", "method": "A stack is periodic, with two abrupt interfaces on Ga₂AsSb(001), and has no native oxide, interlayer, hydrogen or fixed charge. Both of the channel's faces end in Ga. The insulator has just enough extra anions to take the electrons of the faces' cut bonds. The channel is an unstrained, ordered cell of eight atoms, and not a random alloy. The insulator was melted and quenched between the faces by the learned potential PET-MAD, with every mass set to 25 u, under restraints that keep the channel whole, its back bonds free of anions, the anions apart and the film unpolarised. Then r²SCAN relaxed it for up to about eight steps at one k-point, with the channel's inner planes held, and lined up the two sides by the potentials at their atoms. The insulator's edges are medians over 6 cells of the glass alone, which PET-MAD quenched and r²SCAN relaxed. They are from PBE0 with 1/ε∞ of exact exchange, in one snapshot of PET-MAD's zero-point and 300 K vibrations. The channel's edges are HSE06's at r²SCAN's lattice, with the valence edge raised as spin–orbit coupling raises r²SCAN's. The code is our DFT code, but for the channel's lattice and spin–orbit shift and the glass's ε∞, which are VASP's.", "check_against_measurements": {"summary": "This method failed its check, against internal photoemission from one group on 12 channels and photoemission from seven groups on silicon. Between channels, a change in the insulator's conduction edge over the channel's valence edge was 0.68 eV off (root mean square), where 0.5 was allowed and predicting no change gives 0.70. A change of insulator was 0.69 eV off for electrons, against 0.64, and 0.87 for holes, against 0.92. Without silica, both were about twice as far off as predicting no change. Against internal photoemission, the conduction edges of insulators other than silica lay 0.5 eV too low on silicon, on average, and 0.5 eV too high on germanium. Barriers for holes were 0.7 eV too high on average, and Al₂O₃'s and HfO₂'s on silicon 0.9 to 2.3 eV too high. Nine of the alloy channels weren't compared, SiGe among them. The channel's gap, which the barrier for electrons subtracts, is unchecked, as are the density, the permittivity and the bonds.", "properties": {}}, "caveats": ["The potential feels no long-range field, and it sets where the ions near the interface end up, and so the interface's dipole. Melting eight pairs again in r²SCAN moved their mean barriers by up to 0.7 eV, and the standard errors leave that out.", "A stack has a gap if r²SCAN gives it over 0.3 eV at its one k-point. The others are averaged in, and the mean is unsound if they are the majority.", "By our own rule, a cell is partly crystallised if its cations' strongest Bragg peak is over half a perfect crystal's. Glassy ones have 0.15 to 0.4 of it, and some lie between.", "The hybrid's gaps of these glasses can miss those of real films by about 2 eV either way. Silica's is 9.9 eV against a measured 8.9 (Afanas'ev and Stesmans, 2000)."], "this_stack": {"electron_barrier_ev": 1.881, "hole_barrier_ev": 3.541, "r2scan_gap_at_one_k_point_ev": 1.041}, "mean_of_all_stacks": {"electron_barrier_ev": 2.221, "hole_barrier_ev": 3.198, "percent_with_a_gap": 100.0}, "partly_crystallised": false, "strongest_bragg_peak_of_the_cations": 0.237, "mean_atom_of_the_channel_faces": {"bonds_to_insulator_anions": 2.0, "bonds_to_insulator_cations": 0.062, "bonds_along_the_face": 0.0, "share_with_under_four_bonds": 0.062}, "largest_force_left_ev_angstrom": 0.108, "quench_ps": 14.1, "structure_from_learned_potential": {"lattice_angstrom": [[11.814, 0.0, 0.0], [0.0, 11.814, 0.0], [0.0, 0.0, 32.612]], "sites_fractional": [["Ga", 0.0254, 0.9942, 0.4537], ["Ga", 0.2314, 0.2273, 0.4478], ["Ga", 0.9756, 0.4583, 0.4512], ["Ga", 0.2767, 0.7935, 0.4526], ["Ga", 0.4955, 0.9761, 0.4529], ["Ga", 0.7617, 0.2805, 0.4338], ["Ga", 0.5345, 0.5565, 0.4643], ["Ga", 0.7447, 0.7549, 0.4589], ["As", 0.123, 0.3687, 0.4079], ["Sb", 0.3862, 0.123, 0.4061], ["As", 0.1318, 0.8756, 0.4054], ["Sb", 0.3755, 0.6257, 0.4134], ["As", 0.6132, 0.3932, 0.4074], ["Sb", 0.8728, 0.107, 0.4088], ["As", 0.6303, 0.8715, 0.4085], ["Sb", 0.8798, 0.6284, 0.412], ["Ga", 0.0057, 0.2431, 0.363], ["Ga", 0.2444, 0.0053, 0.3614], ["Ga", 0.0111, 0.7475, 0.3633], ["Ga", 0.2418, 0.5005, 0.3646], ["Ga", 0.5124, 0.2548, 0.3621], ["Ga", 0.7348, 0.9953, 0.3618], ["Ga", 0.5088, 0.7474, 0.3645], ["Ga", 0.7448, 0.5073, 0.3632], ["As", 0.125, 0.125, 0.317], ["Sb", 0.375, 0.375, 0.317], ["As", 0.125, 0.625, 0.317], ["Sb", 0.375, 0.875, 0.317], ["As", 0.625, 0.125, 0.317], ["Sb", 0.875, 0.375, 0.317], ["As", 0.625, 0.625, 0.317], ["Sb", 0.875, 0.875, 0.317], ["Ga", 0.0087, 0.0, 0.2717], ["Ga", 0.2413, 0.25, 0.2717], ["Ga", 0.0087, 0.5, 0.2717], ["Ga", 0.2413, 0.75, 0.2717], ["Ga", 0.5087, 0.0, 0.2717], ["Ga", 0.7413, 0.25, 0.2717], ["Ga", 0.5087, 0.5, 0.2717], ["Ga", 0.7413, 0.75, 0.2717], ["As", 0.125, 0.375, 0.2264], ["Sb", 0.375, 0.125, 0.2264], ["As", 0.125, 0.875, 0.2264], ["Sb", 0.375, 0.625, 0.2264], ["As", 0.625, 0.375, 0.2264], ["Sb", 0.875, 0.125, 0.2264], ["As", 0.625, 0.875, 0.2264], ["Sb", 0.875, 0.625, 0.2264], ["Ga", 0.0087, 0.25, 0.1811], ["Ga", 0.2413, 0.0, 0.1811], ["Ga", 0.0087, 0.75, 0.1811], ["Ga", 0.2413, 0.5, 0.1811], ["Ga", 0.5087, 0.25, 0.1811], ["Ga", 0.7413, 0.0, 0.1811], ["Ga", 0.5087, 0.75, 0.1811], ["Ga", 0.7413, 0.5, 0.1811], ["As", 0.125, 0.125, 0.1358], ["Sb", 0.375, 0.375, 0.1358], ["As", 0.125, 0.625, 0.1358], ["Sb", 0.375, 0.875, 0.1358], ["As", 0.625, 0.125, 0.1358], ["Sb", 0.875, 0.375, 0.1358], ["As", 0.625, 0.625, 0.1358], ["Sb", 0.875, 0.875, 0.1358], ["Ga", 0.0002, 0.0101, 0.0905], ["Ga", 0.2468, 0.2466, 0.086], ["Ga", 0.0083, 0.5024, 0.0918], ["Ga", 0.2447, 0.7496, 0.0913], ["Ga", 0.5077, 0.9987, 0.0864], ["Ga", 0.7393, 0.2466, 0.0877], ["Ga", 0.5076, 0.5007, 0.0911], ["Ga", 0.7317, 0.7577, 0.0921], ["As", 0.1202, 0.3855, 0.0432], ["Sb", 0.374, 0.121, 0.0338], ["As", 0.1241, 0.8823, 0.0525], ["Sb", 0.3774, 0.6245, 0.0439], ["As", 0.6149, 0.3757, 0.0453], ["Sb", 0.8662, 0.1193, 0.0377], ["As", 0.6383, 0.8816, 0.0433], ["Sb", 0.8719, 0.633, 0.0507], ["Ga", 0.973, 0.2901, 0.002], ["Ga", 0.2025, 0.0044, 0.9966], ["Ga", 0.0085, 0.7592, 0.0097], ["Ga", 0.206, 0.5381, 0.0001], ["Ga", 0.5024, 0.2693, 0.9905], ["Ga", 0.7903, 0.9727, 0.9759], ["Ga", 0.5259, 0.7507, 0.0015], ["Ga", 0.7502, 0.4965, 0.0083], ["O", 0.3784, 0.7872, 0.5647], ["O", 0.1089, 0.8246, 0.5829], ["Hf", 0.8565, 0.4214, 0.7448], ["O", 0.6411, 0.5454, 0.6786], ["Hf", 0.9859, 0.6494, 0.8743], ["O", 0.1511, 0.9555, 0.7252], ["O", 0.4998, 0.2121, 0.7391], ["Hf", 0.2752, 0.9378, 0.6803], ["O", 0.2754, 0.5567, 0.9486], ["O", 0.955, 0.8619, 0.6678], ["O", 0.513, 0.5614, 0.9024], ["Hf", 0.6693, 0.6315, 0.9056], ["O", 0.4645, 0.4137, 0.6828], ["O", 0.9268, 0.3149, 0.7008], ["O", 0.6604, 0.9592, 0.9463], ["O", 0.8635, 0.5309, 0.6894], ["O", 0.5433, 0.7214, 0.6355], ["Hf", 0.6468, 0.2588, 0.7673], ["O", 0.0786, 0.7099, 0.7187], ["O", 0.0705, 0.3583, 0.6475], ["Hf", 0.0524, 0.9323, 0.8375], ["O", 0.071, 0.2496, 0.7655], ["Ti", 0.2409, 0.8378, 0.5472], ["O", 0.5777, 0.9842, 0.696], ["O", 0.9716, 0.5211, 0.9099], ["Hf", 0.0608, 0.638, 0.7769], ["O", 0.7027, 0.4396, 0.8876], ["O", 0.6487, 0.648, 0.4771], ["O", 0.5878, 0.3623, 0.8068], ["Hf", 0.0264, 0.9372, 0.9355], ["O", 0.651, 0.1304, 0.8546], ["O", 0.9755, 0.1476, 0.6315], ["Hf", 0.9914, 0.8671, 0.7318], ["O", 0.8754, 0.9632, 0.5817], ["O", 0.0835, 0.0719, 0.9698], ["O", 0.0194, 0.8158, 0.887], ["O", 0.382, 0.7962, 0.8186], ["O", 0.2033, 0.7665, 0.5016], ["O", 0.2653, 0.9867, 0.5404], ["O", 0.6096, 0.7353, 0.7455], ["O", 0.5964, 0.2265, 0.9492], ["Hf", 0.0553, 0.7519, 0.6339], ["O", 0.9983, 0.6764, 0.538], ["Hf", 0.2695, 0.7379, 0.9464], ["Hf", 0.9189, 0.4365, 0.642], ["O", 0.8847, 0.7585, 0.6038], ["O", 0.1204, 0.1917, 0.5721], ["Hf", 0.6374, 0.2638, 0.8938], ["Hf", 0.5257, 0.4832, 0.8413], ["O", 0.7107, 0.3924, 0.5357], ["Hf", 0.1664, 0.1101, 0.5232], ["O", 0.8719, 0.0299, 0.8219], ["O", 0.7302, 0.7892, 0.6751], ["O", 0.1269, 0.6329, 0.8365], ["Hf", 0.8485, 0.4194, 0.9272], ["O", 0.4946, 0.2792, 0.5486], ["O", 0.5274, 0.946, 0.8013], ["O", 0.3888, 0.882, 0.4715], ["Hf", 0.2985, 0.645, 0.8332], ["Hf", 0.246, 0.6488, 0.7064], ["O", 0.6471, 0.6129, 0.8329], ["Ti", 0.0345, 0.5394, 0.555], ["O", 0.2728, 0.221, 0.5016], ["O", 0.4886, 0.3459, 0.8825], ["O", 0.1872, 0.8858, 0.9534], ["O", 0.884, 0.2249, 0.5438], ["O", 0.1944, 0.4938, 0.6928], ["O", 0.8647, 0.7385, 0.7483], ["Hf", 0.7457, 0.652, 0.7118], ["O", 0.8543, 0.3581, 0.4687], ["O", 0.4036, 0.886, 0.7288], ["O", 0.279, 0.2975, 0.6416], ["O", 0.4149, 0.8171, 0.9634], ["O", 0.7592, 0.549, 0.7639], ["O", 0.4019, 0.3662, 0.9672], ["Hf", 0.9556, 0.1765, 0.8042], ["O", 0.3209, 0.576, 0.6321], ["O", 0.61, 0.7274, 0.9528], ["Hf", 0.5363, 0.8777, 0.9219], ["O", 0.4162, 0.6685, 0.6998], ["O", 0.1738, 0.4832, 0.5673], ["Hf", 0.2045, 0.4608, 0.6259], ["Hf", 0.6361, 0.3736, 0.6613], ["Hf", 0.15, 0.1786, 0.6305], ["Hf", 0.1918, 0.1166, 0.7511], ["Hf", 0.4808, 0.037, 0.7479], ["O", 0.4172, 0.8864, 0.6502], ["O", 0.8091, 0.2582, 0.9076], ["O", 0.7848, 0.0761, 0.654], ["Hf", 0.7025, 0.0067, 0.8187], ["O", 0.4379, 0.9791, 0.8883], ["O", 0.9968, 0.4566, 0.5081], ["O", 0.0494, 0.0412, 0.8857], ["O", 0.6639, 0.9086, 0.6129], ["O", 0.0872, 0.0597, 0.7966], ["O", 0.0989, 0.1706, 0.6946], ["O", 0.021, 0.4747, 0.7516], ["Hf", 0.479, 0.5698, 0.6512], ["O", 0.2108, 0.9169, 0.8449], ["O", 0.0301, 0.9629, 0.5103], ["O", 0.2113, 0.0267, 0.6355], ["O", 0.2906, 0.7188, 0.8892], ["O", 0.2074, 0.7785, 0.6636], ["O", 0.9856, 0.2465, 0.8549], ["O", 0.8503, 0.3873, 0.989], ["O", 0.0033, 0.3023, 0.9458], ["Hf", 0.8491, 0.1236, 0.5909], ["Hf", 0.3922, 0.2638, 0.6916], ["O", 0.561, 0.0479, 0.4972], ["Hf", 0.7895, 0.678, 0.8083], ["O", 0.0508, 0.5797, 0.6255], ["O", 0.5774, 0.7813, 0.8741], ["O", 0.1108, 0.1242, 0.4625], ["Hf", 0.527, 0.8084, 0.6962], ["O", 0.8169, 0.6864, 0.8739], ["O", 0.7837, 0.3388, 0.6338], ["Hf", 0.9212, 0.1437, 0.6896], ["Ti", 0.8599, 0.3682, 0.5292], ["O", 0.4962, 0.4961, 0.514], ["O", 0.7031, 0.3444, 0.7183], ["O", 0.5499, 0.2185, 0.6564], ["O", 0.1264, 0.6749, 0.9833], ["Hf", 0.5466, 0.7571, 0.8099], ["O", 0.9195, 0.8526, 0.9747], ["O", 0.3408, 0.0902, 0.7042], ["O", 0.9325, 0.5935, 0.8172], ["O", 0.2335, 0.6319, 0.7682], ["O", 0.9129, 0.4535, 0.5788], ["O", 0.336, 0.0702, 0.7859], ["O", 0.8262, 0.2796, 0.7804], ["O", 0.4884, 0.0286, 0.5948], ["O", 0.9216, 0.0255, 0.7312], ["Hf", 0.6148, 0.0636, 0.6424], ["Hf", 0.4948, 0.851, 0.5997], ["O", 0.5583, 0.458, 0.6082], ["O", 0.7172, 0.8327, 0.8122], ["O", 0.6625, 0.0874, 0.7673], ["Hf", 0.9418, 0.8388, 0.5414], ["Hf", 0.5429, 0.1235, 0.5486], ["O", 0.7478, 0.5477, 0.9532], ["Hf", 0.3894, 0.4567, 0.9181], ["Ti", 0.5633, 0.4145, 0.552], ["Hf", 0.1084, 0.3514, 0.7158], ["O", 0.6803, 0.1374, 0.584], ["O", 0.4549, 0.6053, 0.805], ["O", 0.0293, 0.8132, 0.7912], ["O", 0.3425, 0.4924, 0.8568], ["Hf", 0.3656, 0.9585, 0.8351], ["O", 0.262, 0.2847, 0.7315], ["O", 0.8801, 0.0382, 0.9345], ["Hf", 0.9594, 0.1766, 0.91], ["Ti", 0.8103, 0.8617, 0.6335], ["O", 0.8266, 0.8226, 0.4999]]}, "structure_after_r2scan": {"lattice_angstrom": [[11.814, 0.0, 0.0], [0.0, 11.814, 0.0], [0.0, 0.0, 32.612]], "sites_fractional": [["Ga", 0.0248, 0.9962, 0.4538], ["Ga", 0.2329, 0.2257, 0.449], ["Ga", 0.9768, 0.4546, 0.4508], ["Ga", 0.2768, 0.7939, 0.4523], ["Ga", 0.4959, 0.9735, 0.4523], ["Ga", 0.7597, 0.2807, 0.4338], ["Ga", 0.5344, 0.5556, 0.464], ["Ga", 0.7448, 0.7509, 0.4587], ["As", 0.1239, 0.3658, 0.4082], ["Sb", 0.3862, 0.123, 0.4069], ["As", 0.1317, 0.8774, 0.4057], ["Sb", 0.3737, 0.6252, 0.4138], ["As", 0.6127, 0.3947, 0.4075], ["Sb", 0.87, 0.1064, 0.4094], ["As", 0.6305, 0.8686, 0.4085], ["Sb", 0.8822, 0.6265, 0.4126], ["Ga", 0.0047, 0.2415, 0.363], ["Ga", 0.245, 0.0059, 0.3615], ["Ga", 0.0115, 0.7478, 0.3632], ["Ga", 0.2414, 0.4999, 0.3645], ["Ga", 0.5115, 0.2535, 0.3619], ["Ga", 0.7339, 0.994, 0.3616], ["Ga", 0.5075, 0.7456, 0.3644], ["Ga", 0.7463, 0.5082, 0.3631], ["As", 0.125, 0.125, 0.317], ["Sb", 0.375, 0.375, 0.317], ["As", 0.125, 0.625, 0.317], ["Sb", 0.375, 0.875, 0.317], ["As", 0.625, 0.125, 0.317], ["Sb", 0.875, 0.375, 0.317], ["As", 0.625, 0.625, 0.317], ["Sb", 0.875, 0.875, 0.317], ["Ga", 0.0087, 0.0, 0.2717], ["Ga", 0.2413, 0.25, 0.2717], ["Ga", 0.0087, 0.5, 0.2717], ["Ga", 0.2413, 0.75, 0.2717], ["Ga", 0.5087, 0.0, 0.2717], ["Ga", 0.7413, 0.25, 0.2717], ["Ga", 0.5087, 0.5, 0.2717], ["Ga", 0.7413, 0.75, 0.2717], ["As", 0.125, 0.375, 0.2264], ["Sb", 0.375, 0.125, 0.2264], ["As", 0.125, 0.875, 0.2264], ["Sb", 0.375, 0.625, 0.2264], ["As", 0.625, 0.375, 0.2264], ["Sb", 0.875, 0.125, 0.2264], ["As", 0.625, 0.875, 0.2264], ["Sb", 0.875, 0.625, 0.2264], ["Ga", 0.0087, 0.25, 0.1811], ["Ga", 0.2413, 0.0, 0.1811], ["Ga", 0.0087, 0.75, 0.1811], ["Ga", 0.2413, 0.5, 0.1811], ["Ga", 0.5087, 0.25, 0.1811], ["Ga", 0.7413, 0.0, 0.1811], ["Ga", 0.5087, 0.75, 0.1811], ["Ga", 0.7413, 0.5, 0.1811], ["As", 0.125, 0.125, 0.1358], ["Sb", 0.375, 0.375, 0.1358], ["As", 0.125, 0.625, 0.1358], ["Sb", 0.375, 0.875, 0.1358], ["As", 0.625, 0.125, 0.1358], ["Sb", 0.875, 0.375, 0.1358], ["As", 0.625, 0.625, 0.1358], ["Sb", 0.875, 0.875, 0.1358], ["Ga", 0.0, 0.0101, 0.0907], ["Ga", 0.2478, 0.2449, 0.0862], ["Ga", 0.0085, 0.5018, 0.092], ["Ga", 0.2455, 0.7505, 0.091], ["Ga", 0.5076, 0.9984, 0.086], ["Ga", 0.7407, 0.2447, 0.0877], ["Ga", 0.5085, 0.4993, 0.0911], ["Ga", 0.7328, 0.7572, 0.0919], ["As", 0.1234, 0.3859, 0.0437], ["Sb", 0.3704, 0.1177, 0.0327], ["As", 0.1229, 0.8828, 0.052], ["Sb", 0.3796, 0.6253, 0.0439], ["As", 0.615, 0.3725, 0.0455], ["Sb", 0.8674, 0.1179, 0.0373], ["As", 0.64, 0.8823, 0.0423], ["Sb", 0.8708, 0.6301, 0.0508], ["Ga", 0.9764, 0.29, 0.0033], ["Ga", 0.1969, 0.0028, 0.9945], ["Ga", 0.0089, 0.7551, 0.0106], ["Ga", 0.2089, 0.538, 0.0012], ["Ga", 0.5016, 0.2669, 0.9916], ["Ga", 0.7856, 0.9678, 0.9774], ["Ga", 0.5255, 0.7506, 0.0008], ["Ga", 0.7506, 0.4925, 0.0088], ["O", 0.3712, 0.7785, 0.5666], ["O", 0.1052, 0.8219, 0.5832], ["Hf", 0.8538, 0.4171, 0.7446], ["O", 0.6354, 0.5423, 0.6793], ["Hf", 0.9866, 0.6407, 0.873], ["O", 0.1501, 0.9511, 0.7247], ["O", 0.4975, 0.2103, 0.7392], ["Hf", 0.2754, 0.9336, 0.68], ["O", 0.278, 0.5545, 0.9492], ["O", 0.9516, 0.8563, 0.6668], ["O", 0.5145, 0.5544, 0.9028], ["Hf", 0.6703, 0.6247, 0.906], ["O", 0.4613, 0.4104, 0.6827], ["O", 0.9247, 0.3111, 0.7007], ["O", 0.6564, 0.9549, 0.9465], ["O", 0.8595, 0.5267, 0.6888], ["O", 0.541, 0.7171, 0.634], ["Hf", 0.6458, 0.2549, 0.7669], ["O", 0.0779, 0.7053, 0.7171], ["O", 0.0674, 0.3527, 0.647], ["Hf", 0.0523, 0.9262, 0.8367], ["O", 0.0707, 0.2453, 0.7665], ["Ti", 0.2372, 0.8344, 0.5476], ["O", 0.577, 0.983, 0.6955], ["O", 0.9743, 0.5144, 0.9092], ["Hf", 0.0612, 0.6332, 0.7753], ["O", 0.7052, 0.4314, 0.8884], ["O", 0.644, 0.6509, 0.4786], ["O", 0.5885, 0.3585, 0.8063], ["Hf", 0.0202, 0.925, 0.9344], ["O", 0.6532, 0.1269, 0.8549], ["O", 0.974, 0.139, 0.6309], ["Hf", 0.9897, 0.8623, 0.7308], ["O", 0.872, 0.9566, 0.5822], ["O", 0.0801, 0.0703, 0.9654], ["O", 0.0184, 0.8066, 0.8861], ["O", 0.3803, 0.7912, 0.8183], ["O", 0.2008, 0.7675, 0.5012], ["O", 0.2647, 0.9832, 0.5422], ["O", 0.6083, 0.7326, 0.7452], ["O", 0.5973, 0.2243, 0.9505], ["Hf", 0.053, 0.7474, 0.6337], ["O", 0.9988, 0.6724, 0.5381], ["Hf", 0.268, 0.7335, 0.9456], ["Hf", 0.9178, 0.4342, 0.6413], ["O", 0.882, 0.7499, 0.6033], ["O", 0.1207, 0.1898, 0.5719], ["Hf", 0.6401, 0.2595, 0.8953], ["Hf", 0.5253, 0.4772, 0.8415], ["O", 0.7129, 0.3912, 0.5363], ["Hf", 0.1663, 0.1057, 0.5234], ["O", 0.869, 0.0268, 0.82], ["O", 0.7272, 0.7841, 0.675], ["O", 0.1271, 0.6258, 0.8349], ["Hf", 0.8524, 0.4127, 0.9282], ["O", 0.4961, 0.2789, 0.5488], ["O", 0.526, 0.941, 0.8009], ["O", 0.3897, 0.8802, 0.472], ["Hf", 0.2979, 0.6388, 0.8319], ["Hf", 0.2459, 0.6423, 0.7039], ["O", 0.6472, 0.606, 0.8332], ["Ti", 0.035, 0.535, 0.5542], ["O", 0.2773, 0.2126, 0.5028], ["O", 0.4904, 0.3409, 0.8828], ["O", 0.1814, 0.8796, 0.9533], ["O", 0.8836, 0.2206, 0.5441], ["O", 0.1894, 0.486, 0.6935], ["O", 0.8638, 0.7345, 0.7472], ["Hf", 0.743, 0.6475, 0.7119], ["O", 0.8547, 0.3561, 0.4688], ["O", 0.4039, 0.8838, 0.7281], ["O", 0.2765, 0.2924, 0.6415], ["O", 0.4131, 0.8134, 0.9622], ["O", 0.7573, 0.5451, 0.7637], ["O", 0.4041, 0.3648, 0.9674], ["Hf", 0.955, 0.1736, 0.8056], ["O", 0.3125, 0.5738, 0.6375], ["O", 0.6101, 0.7228, 0.9524], ["Hf", 0.5349, 0.8728, 0.921], ["O", 0.4166, 0.6672, 0.6998], ["O", 0.1751, 0.4822, 0.5683], ["Hf", 0.2019, 0.4543, 0.6265], ["Hf", 0.6333, 0.3705, 0.6609], ["Hf", 0.1468, 0.174, 0.6302], ["Hf", 0.19, 0.1115, 0.7511], ["Hf", 0.4798, 0.0344, 0.7474], ["O", 0.4176, 0.8834, 0.6494], ["O", 0.8111, 0.2504, 0.9114], ["O", 0.7791, 0.0834, 0.6534], ["Hf", 0.7005, 0.0027, 0.8187], ["O", 0.4362, 0.9742, 0.8874], ["O", 0.9998, 0.451, 0.5079], ["O", 0.0399, 0.0305, 0.8849], ["O", 0.6616, 0.9047, 0.6138], ["O", 0.0863, 0.0556, 0.797], ["O", 0.096, 0.1667, 0.6946], ["O", 0.0177, 0.4692, 0.7518], ["Hf", 0.477, 0.5672, 0.651], ["O", 0.2099, 0.912, 0.8451], ["O", 0.0299, 0.9619, 0.5107], ["O", 0.2116, 0.0243, 0.6358], ["O", 0.2881, 0.7111, 0.8884], ["O", 0.2053, 0.7768, 0.6627], ["O", 0.9838, 0.2377, 0.8573], ["O", 0.8536, 0.3854, 0.9903], ["O", 0.006, 0.3004, 0.9468], ["Hf", 0.8456, 0.1178, 0.5903], ["Hf", 0.3899, 0.2604, 0.6915], ["O", 0.5621, 0.0456, 0.4968], ["Hf", 0.788, 0.6732, 0.8085], ["O", 0.0491, 0.5751, 0.6264], ["O", 0.5766, 0.7758, 0.8735], ["O", 0.1103, 0.1254, 0.4634], ["Hf", 0.5276, 0.8058, 0.6951], ["O", 0.8175, 0.6791, 0.8735], ["O", 0.7813, 0.3379, 0.6336], ["Hf", 0.9185, 0.1411, 0.6888], ["Ti", 0.861, 0.3639, 0.5287], ["O", 0.4973, 0.4961, 0.5145], ["O", 0.7006, 0.3402, 0.7178], ["O", 0.5471, 0.2159, 0.6559], ["O", 0.1265, 0.6714, 0.984], ["Hf", 0.5453, 0.7524, 0.8097], ["O", 0.9173, 0.8452, 0.9755], ["O", 0.3406, 0.0865, 0.704], ["O", 0.9326, 0.5906, 0.8159], ["O", 0.2338, 0.6263, 0.7663], ["O", 0.9137, 0.4499, 0.5782], ["O", 0.334, 0.0654, 0.7856], ["O", 0.8253, 0.2765, 0.7806], ["O", 0.486, 0.0239, 0.5938], ["O", 0.9207, 0.0207, 0.7295], ["Hf", 0.6115, 0.0608, 0.6413], ["Hf", 0.4919, 0.8464, 0.5982], ["O", 0.5554, 0.4571, 0.6082], ["O", 0.7169, 0.8282, 0.8122], ["O", 0.6591, 0.0841, 0.7676], ["Hf", 0.9419, 0.8361, 0.5409], ["Hf", 0.5375, 0.1206, 0.5476], ["O", 0.7492, 0.5416, 0.9533], ["Hf", 0.3886, 0.4514, 0.9176], ["Ti", 0.5645, 0.4138, 0.5519], ["Hf", 0.1058, 0.3455, 0.7166], ["O", 0.6769, 0.131, 0.5822], ["O", 0.4556, 0.6009, 0.8052], ["O", 0.0292, 0.8086, 0.7899], ["O", 0.3426, 0.487, 0.8565], ["Hf", 0.3646, 0.9535, 0.8344], ["O", 0.2601, 0.2796, 0.7315], ["O", 0.8759, 0.0287, 0.9352], ["Hf", 0.962, 0.1677, 0.9136], ["Ti", 0.808, 0.8536, 0.6324], ["O", 0.8256, 0.819, 0.5005]]}, "definitions": "The barrier for holes is the channel's valence edge less the insulator's, and that for electrons is the insulator's conduction edge less the channel's. By our own rule, the glass's valence edge passes over one filled level for every 20 anions, which in oxides usually puts it 0.2 to 0.7 eV under the highest, and with nitrogen can put it further. Its conduction edge passes over up to as many empty levels that are spread over fewer than ten atoms.", "run_times": ["r²SCAN and HSE06 on the channel's crystal in our DFT code (8 atoms): 91 s on 16 vCPUs (AMD EPYC).", "melt, quench and vibrations of the glass with PET-MAD, 6 runs (99 atoms): 1,401 to 1,451 s each on 4 vCPUs (AMD EPYC).", "r²SCAN relaxation of the glass in our DFT code, 6 runs (99 atoms): 182 to 562 s each on 16 vCPUs (AMD EPYC).", "levels of the glass in our DFT code, once with HSE06 and twice with dielectric-dependent PBE0, 6 runs (99 atoms): 435 to 839 s each on 16 vCPUs (AMD EPYC, Intel Xeon).", "melt and quench of the insulator on the channel with PET-MAD, 10 runs (241 atoms): 654 to 1,699 s each on 16 vCPUs (AMD EPYC, Intel Xeon).", "r²SCAN relaxation of the stack in our DFT code, 10 runs (241 atoms): 310 to 653 s each on 16 vCPUs (AMD EPYC, Intel Xeon)."]}